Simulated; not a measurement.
{"formula": "LaCu2", "space_group": "P6/mmm", "property": "relaxed structure and ground state", "method": {"name": "optB88-vdW", "program": "VASP 6.6.1", "in_general": "The crystal is relaxed with density functional theory in VASP, a plane-wave PAW code, using optB88-vdW, a nonlocal van der Waals functional, with spin. DFT starts from a learned potential's guess (PET-MAD or PET-OMat) where that lies near the starting structure, and from the starting structure too where the guess goes far. A few collinear magnetic orders are tried wherever a moment survives, and the relaxation keeps the starting symmetry unless such an order lowers it. All this is at 0 K, for perfectly ordered crystals, without zero-point energy, spin–orbit coupling or a Hubbard U. VASP gives the energies, forces and stresses, and our own optimiser moves the atoms and the cell, with the stress corrected for the finite cutoff."}, "values": {"volume_Å3_per_atom": 20.8, "density_g_per_cm3": 7.08, "formation_energy_eV_per_atom": -0.283, "band_gap_eV": 0.0, "magnetic_order": "none"}, "structure": {"cell": {"a": 4.336, "c": 3.833}, "sites": [["La", "1a", 0, 0, 0], ["Cu", "2d", "1/3", "2/3", 0.5]], "relaxed_in": "optB88-vdW", "starting_structure": "a measured one from the Crystallography Open Database", "before_relaxation": {"space_group": "P6/mmm", "cell": {"a": 4.345, "c": 3.819}, "sites": [["La", "1a", 0, 0, 0], ["Cu", "2d", "1/3", "2/3", 0.5]]}}, "measured": ["Measured at an unlisted temperature: a = 4.345 Å and c = 3.819 Å (Cirafici and Palenzona, Journal of the Less-Common Metals 53, 199, 1977; COD 1524225). The relaxed volume is 0.1% smaller."], "notes_on_the_results": {"notes": ["Relaxed LaCu₂: space group P6/mmm, 3 atoms in the primitive cell, 20.80 Å³ per atom, 7.08 g/cm³", "Neighbours: La has 12 Cu at 3.15 Å and 2 La at 3.83 Å. Cu has 3 Cu at 2.50 Å and 6 La at 3.15 Å.", "Formation energy: −0.283 eV per atom, from double hcp La (space group P6_3/mmc) and fcc Cu (space group Fm-3m).", "Magnetism: no moments. No lower state came from starting with parallel spins.", "Band gap (optB88-vdW): none, so it is a metal. The density of states at the Fermi level, averaged over about 0.1 eV, is 0.66 per eV per atom."]}, "run_times": {"this_calculation": ["VASP, optB88-vdW single point, 3 runs (3 atoms, light settings): from 18 s (8×8×8 k-mesh) to 37 s (8×8×8 k-mesh, spin-polarised) on 16 vCPUs, summing to 82 s.", "The learned potential PET-OMat, finite-difference Hessian to precondition DFT's relaxation, 2 runs (3 atoms): 10 to 12 s each on 4 vCPUs (AMD EPYC).", "VASP, optB88-vdW relaxation, 2 runs (3 atoms, 3 steps): 61 s (392 k-points) and 2.5 min (2,016 k-points) on 16 vCPUs (AMD EPYC).", "VASP, optB88-vdW single point with band energies (3 atoms, 810 k-points, bands at 152 k-points): 52 s on 16 vCPUs (Intel Xeon).", "Together these used 93 vCPU-minutes."]}}